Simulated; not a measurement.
{"formula": "C16H10F10KNO", "space_group": "P-1", "property": "relaxed structure and formation energy", "method": {"name": "r²SCAN+rVV10", "program": "dft", "known_error": "On molecular and organic crystals with hydrogen in our tests, none with a Hubbard U, it put 14 formation energies 0.1 eV per atom below their measured enthalpies, and made volumes 5% too small, on average. Its competing phases and elements may have used any of our builds. Put on one zero, their energies agreed within 0.13 meV per atom in nine of ten, but about one magnetic run in fifty ended in another state."}, "notes": ["The hull is built from a list of measured and predicted phases of these elements, in the same method. Most of those were relaxed by a learned potential and then loosely by DFT, which in a few left the potential's cell as it was.", "The formation energy leaves out zero-point energy, which matters with so much hydrogen.", "An organic compound can lie far above the hull and still keep, since its bonds change only over high barriers.", "The groups are judged by their atoms' distances, and leave out bonds to metals.", "A label such as C1 counts that element's sites, in the structure's order.", "Our list of phases has no other structure of this formula, so none was compared.", "The gap in r²SCAN+rVV10 is typically 20 to 30% too narrow, by our tests."], "values": {"formation_energy_eV_per_atom": -0.622, "energy_above_hull_meV_per_atom": 416, "cohesive_energy_eV_per_atom": 4.83, "band_gap_eV": 2.65, "gap_is_direct": false, "least_direct_gap_eV": 2.68, "density_g_per_cm3": 1.82, "volume_Å3_per_atom": 10.77, "magnetic_order": "none", "covalent_groups_of_non_metals_per_formula_unit": {"C12F10N": 1, "C4H10O": 1}, "dimensions_of_bonding": 1, "is_polar": false, "nearest_neighbours_Å": {"C–H": 1.09, "C–F": 1.33, "C–N": 1.36, "C–O": 1.43, "K–O": 2.64}, "neighbours": {"K": "1 O at 2.64 Å, 5 F at 2.74 to 2.98 Å, 2 N at 2.76 and 2.84 Å and 5 C at 3.34 to 3.51 Å [5 more C at 3.56 to 3.66 Å]", "C1, C2, C4, C7, C8, C9, C11, C12, C14 and C16": "1 F at 1.33 to 1.36 Å and 2 C at 1.38 to 1.41 Å", "C3": "3 H at 1.09 Å, 1 C at 1.51 Å and 1 K at 3.34 Å", "C5 and C10": "1 N at 1.36 to 1.37 Å and 2 C at 1.40 to 1.41 Å", "C6 and C13": "2 H at 1.09 to 1.10 Å (107 to 108° apart), 1 O at 1.43 Å and 1 C at 1.51 Å (O–C–C 109°)", "C15": "3 H at 1.09 Å and 1 C at 1.51 Å", "O": "2 C at 1.43 Å (112° apart) and 1 K at 2.64 Å", "N": "2 C at 1.36 and 1.37 Å (122° apart) and 2 K at 2.76 and 2.84 Å", "H1, H2, H3, H4, H5, H6, H7, H8, H9 and H10": "1 C at 1.09 to 1.10 Å", "F1": "1 C at 1.36 Å and 2 K at 2.87 and 2.98 Å", "F2, F3, F6, F7, F8 and F9": "1 C at 1.33 to 1.35 Å", "F4, F5 and F10": "1 C at 1.35 Å and 1 K at 2.74 to 2.82 Å"}, "shortest_distances_of_other_pairs_Å": {"K–K": 3.76}, "lowest_mixture_of_other_formulas": [{"formula": "C", "share_of_atoms": 0.385}, {"formula": "NH4(HF)3F", "space_group": "R3c", "share_of_atoms": 0.308, "formation_energy_eV_per_atom": -1.365, "structure_is_from": "the Materials Project"}, {"formula": "KH3F4", "space_group": "R-3c", "share_of_atoms": 0.205, "formation_energy_eV_per_atom": -2.114, "structure_is_from": "the Materials Project"}, {"formula": "CF4", "space_group": "C2/c", "share_of_atoms": 0.064, "formation_energy_eV_per_atom": -2.036, "structure_is_from": "the Materials Project"}, {"formula": "CO2", "space_group": "Pa-3", "share_of_atoms": 0.038, "formation_energy_eV_per_atom": -1.384, "structure_is_from": "the Materials Project"}], "energy_above_that_mixture_meV_per_atom": 416}, "structure": {"cell": {"a": 8.272, "b": 10.276, "c": 10.98, "alpha": 76.6, "beta": 70.51, "gamma": 75.33}, "sites": [["K", "2i", 0.1484, 0.1207, 0.4779], ["C", "2i", 0.0091, 0.8689, 0.9033], ["C", "2i", 0.04, 0.8904, 0.7694], ["C", "2i", 0.0616, 0.4421, 0.3293], ["C", "2i", 0.1144, 0.7633, 0.9622], ["C", "2i", 0.173, 0.8095, 0.684], ["C", "2i", 0.179, 0.3895, 0.2056], ["C", "2i", 0.247, 0.6802, 0.883], ["C", "2i", 0.2744, 0.7022, 0.7489], ["C", "2i", 0.3048, 0.7339, 0.3595], ["C", "2i", 0.3231, 0.7849, 0.4615], ["C", "2i", 0.3635, 0.2495, 0.6559], ["C", "2i", 0.3875, 0.3019, 0.7527], ["C", "2i", 0.3822, 0.1987, 0.1258], ["C", "2i", 0.4434, 0.6913, 0.2556], ["C", "2i", 0.4846, 0.0618, 0.1688], ["C", "2i", 0.4959, 0.7924, 0.4469], ["O", "2i", 0.2635, 0.2523, 0.2385], ["N", "2i", 0.1781, 0.8341, 0.5556], ["H", "2i", 0.043, 0.6156, 0.6206], ["H", "2i", 0.0026, 0.5485, 0.3053], ["H", "2i", 0.1037, 0.3924, 0.1388], ["H", "2i", 0.1368, 0.4374, 0.3961], ["H", "2i", 0.2788, 0.4516, 0.154], ["H", "2i", 0.3086, 0.1898, 0.0623], ["H", "2i", 0.3978, -0.0096, 0.2242], ["H", "2i", 0.4255, 0.9815, 0.9165], ["H", "2i", 0.4383, 0.9284, 0.7712], ["H", "2i", 0.4689, 0.2704, 0.07], ["F", "2i", 0.0676, 0.006, 0.2835], ["F", "2i", 0.0892, 0.7431, 0.0913], ["F", "2i", 0.1225, 0.0502, 0.0235], ["F", "2i", 0.144, 0.7231, 0.3638], ["F", "2i", 0.2029, 0.2353, 0.6634], ["F", "2i", 0.2516, 0.3455, 0.8508], ["F", "2i", 0.3492, 0.5764, 0.9366], ["F", "2i", 0.3997, 0.6121, 0.6804], ["F", "2i", 0.4147, 0.6411, 0.165], ["F", "2i", 0.4732, 0.1519, 0.4647]], "relaxed_in": "r²SCAN+rVV10", "before_relaxation": {"source": "a measured one from the Crystallography Open Database", "space_group": "P-1", "cell": {"a": 8.401, "b": 10.575, "c": 11.133, "alpha": 77.13, "beta": 69.96, "gamma": 75.66}, "sites": [["K", "2i", 0.1468, 0.1222, 0.4753], ["C", "2i", 0.0091, 0.8706, 0.8988], ["C", "2i", 0.0419, 0.8918, 0.7669], ["C", "2i", 0.0768, 0.4389, 0.3213], ["C", "2i", 0.1082, 0.7668, 0.9558], ["C", "2i", 0.1712, 0.8127, 0.6816], ["C", "2i", 0.1923, 0.3833, 0.2018], ["C", "2i", 0.2364, 0.6853, 0.8776], ["C", "2i", 0.2658, 0.7068, 0.7455], ["C", "2i", 0.3071, 0.7356, 0.3619], ["C", "2i", 0.3241, 0.7872, 0.4617], ["C", "2i", 0.3663, 0.2524, 0.6526], ["C", "2i", 0.3898, 0.3036, 0.7474], ["C", "2i", 0.3906, 0.1943, 0.1278], ["C", "2i", 0.444, 0.6915, 0.2604], ["C", "2i", 0.4828, 0.0615, 0.1729], ["C", "2i", 0.4945, 0.7919, 0.4475], ["O", "2i", 0.2705, 0.2503, 0.237], ["N", "2i", 0.1791, 0.8392, 0.5537], ["H", "2i", 0.0128, 0.6117, 0.6353], ["H", "2i", 0.0262, 0.5291, 0.298], ["H", "2i", 0.1259, 0.3858, 0.145], ["H", "2i", 0.1429, 0.435, 0.3778], ["H", "2i", 0.2808, 0.436, 0.156], ["H", "2i", 0.3303, 0.1856, 0.0706], ["H", "2i", 0.4008, 0.0047, 0.2185], ["H", "2i", 0.4352, 0.9761, 0.9003], ["H", "2i", 0.458, 0.9294, 0.7703], ["H", "2i", 0.4731, 0.2515, 0.0802], ["F", "2i", 0.0603, 0.0054, 0.2851], ["F", "2i", 0.0812, 0.7464, 0.0843], ["F", "2i", 0.1203, 0.0498, 0.028], ["F", "2i", 0.1475, 0.7268, 0.3658], ["F", "2i", 0.2065, 0.2421, 0.6587], ["F", "2i", 0.2548, 0.3473, 0.8451], ["F", "2i", 0.3335, 0.5823, 0.9305], ["F", "2i", 0.3875, 0.6176, 0.677], ["F", "2i", 0.4167, 0.6423, 0.1699], ["F", "2i", 0.474, 0.1531, 0.4655]]}}, "measured": ["Measured at 143 K: a = 8.401 Å, b = 10.575 Å, c = 11.133 Å, α = 77.13°, β = 69.96° and γ = 75.66° (Yin et al., Chemical Science, 2013; COD 1514406). The relaxed volume is 5.6% smaller. In the measured cell, the relaxed fractional coordinates put every atom but H within 0.17 Å of its measured place, and every H within 0.26 Å. A measured place of H is often rough, above all where it was found with X-rays, which hardly see H and put it too near the atom that it is bonded to."], "notes_on_the_results": {"notes": ["DFT reaches this structure both by itself and after a learned potential has taken the relaxation's first steps. No distortion of lower symmetry was looked for, except any that an order of spins or orbitals brings, so the crystal may be unstable against one.", "Its volume ends 6% smaller than in the measured structure from which it began. The calculation leaves out thermal and zero-point expansion.", "The strongest bonds, judged by their lengths, form chains, and the shortest contact between those is H–F at 2.38 Å. Between atoms other than H it is F–F at 2.73 Å.", "The formation energy is relative to bcc K, graphite, O₂ molecules, N₂ molecules, H₂ molecules and F₂ molecules.", "No moments survive from a start with parallel spins.", "The band gap is indirect, from the zone-boundary point k = (0, 0, 0.5) to Γ. The least direct gap lies at Γ. Here k is in the reciprocal axes of the conventional cell."]}, "run_times": {"relaxation_and_ground_state": ["The learned potential PET-MAD, first guess at the structure, which DFT may not use (78 atoms): 70 s on 4 vCPUs (AMD EPYC).", "r²SCAN+rVV10 single point, 2 runs (78 atoms, 12 k-points, spin-polarised): 20 to 25 s each on 16 vCPUs (AMD EPYC).", "r²SCAN+rVV10 relaxation, 3 runs (78 atoms): from 33 s (12 k-points, 9 steps) to 50 s (12 k-points, 12 steps) on 16 vCPUs (AMD EPYC), summing to 2.0 min.", "r²SCAN+rVV10 single point with band energies, 2 runs (78 atoms, 12 k-points): 38 s (bands at 22 k-points) and 45 s (bands at 67 k-points) on 16 vCPUs.", "Together these used 71 vCPU-minutes."]}}